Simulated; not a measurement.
{"formula": "Dy2PdGe6", "space_group": "Cmce", "property": "orbital make-up of the electronic states", "method": {"name": "r²SCAN, with Löwdin's projections of the states", "program": "our DFT code", "known_error": "In our tests on 61 crystals, our DFT code and VASP agreed within 0.05 eV on a centre and 1 point on a share nine times in ten, but another choice of orbitals often changes a share by 10 to 60% of itself, and typically moves a centre by 0.1 eV, or by 0.3 for an early metal's d and 0.7 for a metal's p."}, "notes": ["Our DFT code projects the states on free atoms' orbitals, made orthogonal by Löwdin's method, and our own script averages over energy, so counts and shares are approximate.", "A shell's centre is the mean energy of the middle 80% of its filled states, over all its element's atoms, and its marks are the means around their 10% and 90% points. Its count includes its share of the bonds, so a formally empty shell has one too.", "Energies are from the Fermi level, and states are counted down to −12 eV, or −17 for Dy 5d, Ge 4s and Ge 4p. A shell may have gaps between its marks, so its centre is a mean and needn't be a level. Weight in a distant band can pull a mark far out, and the centre too.", "Densities of states are of both spins, and are converged to about 5%, except beside narrow peaks and in dips. Those at the Fermi level are averaged over about 0.1 eV, so beside a steep edge they take in its tail.", "The rest of the states lies in shells that aren't named, such as most elements' outer s, or in no orbital, as between the atoms. Most metals' empty p shells aren't projected on, so their neighbours' counts and shares take in part of that weight.", "The d shell of Dy is wide enough to take in part of the neighbours' states, so its weight in the filled states and at the Fermi level can be too high.", "The remaining notes are on the crystal's structure and ground state.", "Dy is calculated as trivalent, with its 4f electrons held in the core, so their moment and levels are left out. Its PAW file is pslibrary's, regenerated with an added f projector that was set by agreement with VASP."], "structure": {"cell": {"a": 8.174, "b": 8.045, "c": 21.551}, "sites": [["Dy", "16g", 0.249, 0.1241, 0.0812], ["Pd", "8f", 0, 0.127, 0.8573], ["Ge", "8f", 0, 0.0939, 0.3066], ["Ge", "8f", 0, 0.1193, 0.5417], ["Ge", "8f", 0, 0.1315, 0.9711], ["Ge", "8f", 0, 0.1536, 0.1925], ["Ge", "16g", 0.2219, 0.1263, 0.6931]], "relaxed_in": "r²SCAN", "starting_structure": "a calculated one from the Materials Project"}, "values": {"filled_shells": {"Dy 5d": {"electrons_per_atom": 2.2, "centre_eV": -2.84, "lower_mark_eV": -8.5, "upper_mark_eV": -0.5}, "Pd 4d": {"electrons_per_atom": 9.2, "centre_eV": -4.12, "lower_mark_eV": -5.7, "upper_mark_eV": -2.2}, "Ge 4s": {"electrons_per_atom": 1.4, "centre_eV": -8.87, "lower_mark_eV": -11.7, "upper_mark_eV": -4.0}, "Ge 4p": {"electrons_per_atom": 2.7, "centre_eV": -3.46, "lower_mark_eV": -8.4, "upper_mark_eV": -1.1}}, "states_at_the_fermi_level_per_eV_per_atom": 0.18, "mean_states_per_eV_per_atom_in_ranges_from_the_fermi_level": {"−1.5 to 0 eV": 0.36, "−0.3 to 0 eV": 0.23, "0 to 0.3 eV": 0.24, "0 to 1.5 eV": 0.27}, "shares_at_the_fermi_level_percent": {"Ge 4p": 41, "Dy 5d": 39, "Pd 4d": 9, "Ge 4s": 7, "the rest": 4}, "states_at_the_fermi_level_per_eV_per_atom_of_its_element": {"Dy 5d": 0.32, "Pd 4d": 0.15, "Ge 4s": 0.019, "Ge 4p": 0.11}}, "ground_state": {"method": "r²SCAN", "program": "our DFT code", "energy_above_hull_meV_per_atom": 0, "magnetic_order_without_4f_moments": "none"}, "notes_on_the_results": {"notes": ["Within 1.5 eV of the Fermi level the density of states, per eV and atom and averaged over about 0.1 eV, is highest (0.59) at the lower end of that range. Within 1.5 eV of the Fermi level it is lowest (0.18) at −0.05 eV."]}, "run_times": {"this_property": ["Our DFT code, r²SCAN single point with density of states (36 atoms, 108 k-points, 432-point k-mesh for the density of states): 12 min on 16 vCPUs (Intel Xeon)."]}}